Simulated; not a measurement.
{"formula": "V(CO3)2", "space_group": "P2_1/c", "property": "surface energy and band edges", "of": {"face": "(1 0 -1)", "termination": "O, with O at 0.25 Å, O at 0.51 Å and VC2 at 1.07 Å beneath it as cut"}, "method": {"name": "r²SCAN+U (U = 1 eV on V) on a slab", "program": "dft"}, "notes": ["The cut parts a slightly buckled plane of atoms, and a face that ends in the whole plane can have very different values.", "The cut breaks 4.6 C–O (1.26 Å) and 4.6 V–O (1.86 Å) bonds per nm², for the two new faces together.", "In the slab, the orbitals that have a U started from the crystal's own filling. The free atoms were slightly shaken. The outer ions' other fillings weren't searched, and one may lie lower.", "The slab is bare and stoichiometric. A learned potential (PET-OMat) chose its cut and starting positions, from which r²SCAN+U relaxed it.", "The remaining notes are on the crystal's structure and ground state.", "r²SCAN+U can choose the wrong magnetic order, or give one to a crystal that really has none.", "A U can give moments to a compound with one d electron that really has none, as it does the metal SrVO₃, and VO₂, whose ions really pair."], "caution": "Some of these results are doubtful; see the notes after them.", "structure": {"cell": {"a": 4.556, "b": 5.454, "c": 9.163, "beta": 120.24}, "sites": [["V", "2a", 0, 0, 0], ["C", "4e", 0.331, 0.2306, 0.8251], ["O", "4e", 0.0717, 0.1941, 0.8376], ["O", "4e", 0.3093, 0.2043, 0.1863], ["O", "4e", 0.3654, 0.7021, 0.5449]], "relaxed_in": "r²SCAN+U (U = 1 eV on V)", "starting_structure": "a calculated one from the Alexandria database", "slab": {"atoms": 54, "thickness_A": 13.7, "surface_cell": {"a": 5.45, "b": 7.92, "gamma": 90.0}}}, "values": {"surface_energy_J_per_m2": null, "ionisation_energy_eV": null, "electron_affinity_eV": null}, "ground_state": {"method": "r²SCAN+U", "program": "dft", "energy_above_hull_meV_per_atom": 53, "magnetic_order": "ferromagnetic"}, "notes_on_the_results": {"notes": ["The slab, or the cell that it's set against, may not have kept the crystal's state of spins and orbitals. So its figures are unreliable, and none is given as a value."], "on_the_method": {"known_error": "None applies, since it gives no value."}}, "run_times": {"this_property": ["The learned potential PET-OMat, first guess at the structure, which DFT may not use (18 atoms): 10 s on 4 vCPUs (AMD EPYC).", "The learned potential PET-OMat, screening and relaxations of candidate slabs, 4 runs: from 3.0 min (at most 96 atoms, 1 face) to 12 min (at most 96 atoms, 13 faces) on 16 vCPUs (AMD EPYC), summing to 25 min.", "r²SCAN+U relaxation in a fixed cell, 10 runs (spin-polarised): from 38 s (18 atoms, 80 k-points, 7 steps) to 44 min (162 atoms, 10 k-points, cell with vacuum, 14 steps) on 16 vCPUs (Intel Xeon), summing to 83 min.", "r²SCAN+U single point, 13 runs (spin-polarised): from 9 s (18 atoms, 80 k-points) to 11 min (162 atoms, 12 k-points, cell with vacuum) on 16 vCPUs (Intel Xeon), summing to 25 min.", "r²SCAN+U single point (18 atoms, 72 k-points, spin-polarised): 41 s on 4 vCPUs (Intel Xeon).", "r²SCAN+U single point with band energies, 2 runs (spin-polarised, cell with vacuum): 3.2 min (54 atoms, 42 k-points, bands at 38 k-points) and 25 min (162 atoms, 12 k-points, bands at 22 k-points) on 16 vCPUs (Intel Xeon).", "r²SCAN+U single point with band energies (18 atoms, 40 k-points, bands at 1 k-point, spin-polarised): 24 s on 4 vCPUs (Intel Xeon).", "HSE06 single point with band energies (18 atoms, 40 k-points, bands at 2 k-points, spin-polarised): 60 s on 16 vCPUs (Intel Xeon).", "HSE06 single point, unfinished (108 atoms, 6 k-points, spin-polarised, cell with vacuum): 6.3 h on 32 vCPUs (Intel Xeon).", "HSE06 single point (36 atoms, 12 k-points, spin-polarised, cell with vacuum): 15 min on 16 vCPUs (Intel Xeon).", "Together these used 248 vCPU-hours.", "These runs were for 3 cuts of its faces together."]}}